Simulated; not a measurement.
{"formula": "PdPtCu2", "space_group": "P4/mmm", "property": "relaxed structure and formation energy", "method": {"name": "r²SCAN", "program": "dft", "known_error": "On alloys and other crystals with few anions or none in our tests, it missed measured formation enthalpies by 0.05 eV per atom and volumes by 1.5% on average. Its competing phases and elements may have used any of our builds. Put on one zero, their energies agreed within 0.13 meV per atom in nine of ten, but about one magnetic run in fifty ended in another state."}, "notes": ["A learned potential took the relaxation's first steps, and DFT finished it. No distortion of lower symmetry was looked for, except any that an order of spins or orbitals brings, so the crystal may be unstable against one.", "The values with spin–orbit coupling rest on a further run, with no atom moved. All the others leave it out.", "The hull is built from a list of measured and predicted phases of these elements, in the same method. Most of those were relaxed by a learned potential and then loosely by DFT, which in a few left the potential's cell as it was.", "In our tests the cohesive energies of 22 transition metals missed by 0.4 eV per atom on average, and a compound carries its elements' errors in proportion.", "The states at the Fermi level are averaged over about 0.1 eV.", "The formation energy is relative to fcc Pd (ferromagnetic in r²SCAN, unlike the real metal; the moments lower that metal by about 10 meV per Pd atom), fcc Pt and fcc Cu."], "structure": {"cell": {"a": 3.914, "c": 3.486}, "sites": [["Pd", "1a", 0, 0, 0], ["Pt", "1c", 0.5, 0.5, 0], ["Cu", "2e", 0, 0.5, 0.5]], "relaxed_in": "r²SCAN", "before_relaxation": {"source": "a calculated one from the Alexandria database", "space_group": "P4/mmm", "cell": {"a": 3.917, "c": 3.608}, "sites": [["Pd", "1a", 0, 0, 0], ["Pt", "1c", 0.5, 0.5, 0], ["Cu", "2e", 0, 0.5, 0.5]]}}, "values": {"formation_energy_eV_per_atom": -0.135, "energy_above_hull_meV_per_atom": 19, "cohesive_energy_eV_per_atom": 4.53, "band_gap_eV": 0.0, "states_at_fermi_level_per_eV_per_atom": 0.67, "unenhanced_sommerfeld_coefficient_mJ_per_K2_per_mol_of_atoms": 1.59, "density_g_per_cm3": 13.32, "volume_Å3_per_atom": 13.35, "magnetic_order": "none", "formation_energy_with_spin_orbit_eV_per_atom": -0.128, "band_gap_with_spin_orbit_eV": 0.0, "states_at_fermi_level_with_spin_orbit_per_eV_per_atom": 0.7, "dimensions_of_bonding": 3, "is_polar": false, "nearest_neighbours_Å": {"Pd–Cu": 2.62, "Pt–Cu": 2.62}, "neighbours": {"Pd": "8 Cu at 2.62 Å and 4 Pt at 2.77 Å [cuboctahedron]", "Pt": "8 Cu at 2.62 Å and 4 Pd at 2.77 Å [cuboctahedron]", "Cu": "4 Pd at 2.62 Å, 4 Pt at 2.62 Å and 4 Cu at 2.77 Å [cuboctahedron]"}, "shortest_distances_of_other_pairs_Å": {"Pd–Pd": 3.49, "Pt–Pt": 3.49}, "lowest_mixture_of_other_formulas": [{"formula": "PdCu", "space_group": "Pm-3m", "share_of_atoms": 0.5, "formation_energy_eV_per_atom": -0.124, "structure_is_from": "the Materials Project"}, {"formula": "PtCu", "space_group": "R-3m", "share_of_atoms": 0.5, "formation_energy_eV_per_atom": -0.184, "structure_is_from": "the Materials Project"}], "energy_above_that_mixture_meV_per_atom": 19}, "notes_on_the_results": {"notes": ["Another structure of this formula, one from Alexandria in space group Cmmm, lies 9 meV per atom below the crystal. That structure has a formation energy of −0.144 eV per atom and 13.4 Å³ per atom, and is listed with 4 atoms in its primitive cell. On its own mesh of k-points, that structure's gap is zero in r²SCAN.", "No lower state came from starting with parallel or opposed spins."]}, "run_times": {"relaxation_and_ground_state": ["The learned potential PET-MAD, first guess at the structure, which DFT may not use (4 atoms): 10 s on 4 vCPUs (Intel Xeon).", "r²SCAN single point, 11 runs: from 5 s (4 atoms, 588 k-points, light settings) to 21 s (8 atoms, 384 k-points, spin-polarised, light settings) on 4 vCPUs (Intel Xeon), summing to 1.8 min.", "r²SCAN relaxation (4 atoms, 686 k-points, 4 steps): 8 s on 4 vCPUs (Intel Xeon).", "r²SCAN relaxation (4 atoms, 3,744 k-points, 6 steps): 7 s on 16 vCPUs (AMD EPYC).", "r²SCAN single point with band energies (4 atoms, 784 k-points, bands at 356 k-points): 10 s on 4 vCPUs (Intel Xeon).", "r²SCAN single point with density of states (4 atoms, 2,662 k-points): 18 s on 4 vCPUs (Intel Xeon).", "r²SCAN+SOC single point with density of states (4 atoms, 2,662 k-points): 25 s on 16 vCPUs (Intel Xeon).", "Together these used 19 vCPU-minutes."]}}